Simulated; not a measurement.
{"formula": "BaTiSi2O7", "space_group": "C2", "property": "effective masses", "method": {"name": "r²SCAN without spin–orbit coupling or phonons, as the bare bands' conductivity masses, averaged over each edge's carriers at 300 K", "program": "The DFT code and BoltzTraP2 26.3.1"}, "notes": ["A carrier's mass is the harmonic mean over directions.", "The distance to the next band is the least at one k-point, among the states within 0.1 eV of the edge.", "A density-of-states mass gives the effective density of states at 300 K, and can lie under the conductivity mass where a band isn't parabolic.", "Coordinates of k are in the reciprocal axes of the conventional cell.", "The remaining notes are on the crystal's structure and ground state.", "The gap in r²SCAN is typically 20 to 30% too narrow, by our tests."], "caution": "Some of these results are doubtful; see the notes after them.", "values": {"electron_mass_mₑ": 20, "electron_masses_by_direction_mₑ": {"at 11° from [101]": 12, "at 12° from [10−1]": 22, "along b": 49}, "electron_density_of_states_mass_mₑ": 12, "effective_density_of_conduction_states_at_300_K_per_cm3": 1.1e+21, "conduction_bottom_at": "zone-boundary point k = (0, 1, 0)", "distance_to_the_next_conduction_band_eV": 0.32, "hole_mass_mₑ": 2.3, "hole_masses_by_direction_mₑ": {"at 13° from [101]": 1.4, "along b": 2.2, "at 10° from [10−1]": 6.3}, "hole_density_of_states_mass_mₑ": 4.2, "effective_density_of_valence_states_at_300_K_per_cm3": 2.1e+20, "valence_top_at": "zone-boundary point k = (0, 1, 0.5)", "distance_to_the_next_valence_band_eV": 0.11}, "structure": {"cell": {"a": 7.015, "b": 8.455, "c": 4.662, "beta": 97.37}, "sites": [["Ba", "2a", 0, 0, 0], ["Ti", "2a", 0, 0.5847, 0], ["Si", "4c", 0.2105, 0.2653, 0.4322], ["O", "2b", 0, 0.189, 0.5], ["O", "4c", 0.1492, 0.7656, 0.2699], ["O", "4c", 0.1551, 0.4267, 0.2414], ["O", "4c", 0.1957, 0.6357, 0.7728]], "relaxed_in": "r²SCAN", "starting_structure": "a calculated one from the Alexandria database"}, "ground_state": {"method": "r²SCAN", "program": "dft", "energy_above_hull_meV_per_atom": 142, "magnetic_order": "none"}, "notes_on_the_results": {"notes": ["The remaining notes are on the crystal's structure and ground state.", "Another structure of this formula, in space group P-1, lies 118 meV per atom below the crystal."], "on_the_method": {"known_error": "We have no test on bands as narrow as its electrons', whose masses depend strongly on the functional, and whose real carriers often hop as small polarons, while in our tests the holes' masses of nine semiconductors were 13% off HSE06's."}}, "run_times": {"this_property": ["r²SCAN single point with band energies (11 atoms, 75 k-points, bands at 114 k-points): 35 s on 4 vCPUs (Intel Xeon).", "r²SCAN single point with band energies, 4 runs (11 atoms, 75 k-points): from 8 s (bands at 247 k-points) to 24 s (bands at 320 k-points) on 16 vCPUs (Intel Xeon), summing to 72 s.", "BoltzTraP2, band interpolation and Boltzmann transport (11 atoms, 6 bands, 621 irreducible k-points): 9 s on 4 vCPUs (AMD EPYC).", "Together these used 22 vCPU-minutes."]}}